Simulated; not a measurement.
{"material": "amorphous Al₂O₃", "defect": "interstitial Co", "method": "These results are calculated by density functional theory, in the hybrid HSE06 unless a key names another functional. The film is modelled by 6 periodic cells, with no surface, which were chosen from 8 for a low energy and a wide gap. First the learned potential PET-MAD-S 1.6 quenched them from the melt at about 60 K/ps, with springs to keep hot anions from pairing. r²SCAN then aged each by keeping whichever of over 100 local disturbances lowered it, and r²SCAN+rVV10 relaxed it to zero stress. Plain r²SCAN then relaxed its atoms once more. Each site is a random hollow of a cell. The film only relaxes about the defect, and isn't melted or annealed with it, so an impurity that was there during growth may be bonded otherwise. The search can move the defect by a bond or more, and to another place at each charge. Our plane-wave PAW DFT code relaxed each charge at fixed volume and spin, first in r²SCAN (500 eV) from distorted starts and from the neighbouring charges' structures, and then in HSE06 (450 eV) from the best of those, at the k-point (¼, ¼, ¼), with Γ too for the band edges. Spin–orbit coupling and zero-point motion are left out. Charged cells have Kumagai and Oba's correction, and vertical levels that of Gake et al., both in our own code, with the film's dielectric constants from perturbation theory in r²SCAN, at Γ in one to three of its cells.", "known_error": "In our tests, mostly on vacancies, H and main-group guests in oxides and nitrides, a site's thermodynamic level in HSE06 moved by 0.05 eV in VASP at the same structures (root mean square), by 0.2 in a cell four times as large, and by 0.2 with 60% more starts, which moved a mean of six sites by 0.1. Most hardly moved, and a few by 1 eV or more. Those starts moved HSE06's vertical levels by 0.4 eV, and formation energies in both HSE06 and r²SCAN by 0.2, apart from two sites in Si₃N₄. Where we compared them, HSE06's gaps of such cells lay from about 1.5 eV under measured ones (SiO₂ and AlN) to about 1 over (Nb₂O₅), so whether a level near an edge is in a real film's gap isn't settled.", "check_against_measurements": "In HSE06, eleven vertical levels in amorphous oxides were 0.9 eV from measured absorption, photoemission and detrapping energies (root mean square), which misses our bar of 0.6, though an absorption also has the attraction that these leave out. The error in a change was 1.2 eV, against 2.1 for predicting none. HSE06's thermodynamic levels in two silicate glasses failed against redox potentials in melts: under 80% of pairs were in order, and changes were worse than predicting none. A melt compensates each charge and these cells don't, and the errors follow the defect's charge, by about 1 eV for each unit.", "definitions": "A level is the Fermi level at which two relaxed charges are equal in energy, whatever barrier lies between them. A vertical level keeps the atoms of its first charge, and has no attraction between electron and hole. Each method's edges are its own highest filled and lowest empty levels of the same cell with nothing added. They can be tail states, and they and the film's own traps can lie on the miscoordinated atoms that a fast quench leaves. U is the level at which a charge gains an electron less that at which it loses one. It is given only at sites where every carrier is on or beside the defect, and the spin on the Co changes in both steps with no bond between anions made or broken, so its mean needn't be the difference of the mean levels. A carrier counts as spread if under about half of it lies in a sphere of 15 atoms' volume. So small a cell can't hold a shallow, hydrogen-like state. A state with no unpaired electron is spin-restricted. Each method has its own state of each charge, which is the lowest that it found, except that one with a spread carrier has to be 0.7 eV lower to count, and one with a carrier trapped elsewhere 0.5 eV. Charges that weren't tried can be lower, as the film itself can trap further carriers. A bond is any contact within 0.45 Å of the covalent radii's sum that no third atom bridges at over 80°. Formation energies have the Fermi level at the method's own valence edge, and exchange atoms with fcc Co. They leave out what the glass itself gained, where undoing the defect shows a gain. If the Co held all the change, its formal valence would be the charge. An atom's spin or share is that in its Voronoi cell.", "charges_tried": ["+3", "+2", "+1", "0"], "charges_left_out_as_too_large_for_the_cell": ["+4"], "site": "1 of 6", "place_angstrom": [6.58, 5.81, 7.67], "the_host_cells_atoms_by_number_of_bonds_in_r2scan": {"Al": {"4": 16, "5": 25, "6": 3}, "O": {"3": 57, "4": 9}}, "structure_before_relaxing_made_from_the_r2scan_host": {"lattice_angstrom": [[10.449, 0.259, -0.019], [0.262, 10.756, 0.165], [-0.018, 0.166, 10.526]], "positions_angstrom": {"Al1": [6.58, 10.98, 6.12], "Al2": [1.52, 3.31, 2.31], "Al3": [10.37, 10.93, 10.51], "Al4": [8.77, 9.14, 6.63], "Al5": [0.96, 8.06, 4.69], "Al6": [7.98, 6.15, 5.68], "Al7": [7.41, 5.79, 0.95], "Al8": [1.61, 1.05, 4.25], "Al9": [8.69, 9.91, 3.99], "Al10": [6.87, 8.11, 9.58], "Al11": [3.22, 6.97, 6.41], "Al12": [0.59, 3.12, 9.96], "Al13": [7.49, 10.69, 8.89], "Al14": [1.97, 8.17, 0.34], "Al15": [7.81, 3.78, 6.49], "Al16": [9.69, 1.61, 2.25], "Al17": [3.84, 7.44, 8.91], "Al18": [6.01, 8.2, 6.85], "Al19": [8.77, 5.45, 8.91], "Al20": [4.64, 2.1, 4.0], "Al21": [2.36, 0.94, 8.54], "Al22": [9.95, 7.95, 9.27], "Al23": [9.3, 7.01, 3.03], "Al24": [0.28, 5.63, 0.72], "Al25": [6.92, 1.86, 1.5], "Al26": [3.53, 3.02, 10.41], "Al27": [8.29, 2.46, 8.82], "Al28": [2.07, 0.73, 1.0], "Al29": [0.48, 2.52, 6.94], "Al30": [1.43, 8.69, 7.69], "Al31": [2.34, 6.33, 3.1], "Al32": [4.79, 7.46, 1.51], "Al33": [3.37, 9.71, 3.6], "Al34": [5.03, 2.28, 7.23], "Al35": [3.55, 10.23, 6.75], "Al36": [7.92, 4.07, 3.42], "Al37": [2.69, 4.0, 5.0], "Al38": [4.94, 5.2, 5.42], "Al39": [5.03, 4.35, 2.28], "Al40": [3.0, 4.25, 7.91], "Al41": [9.11, 1.53, 5.36], "Al42": [6.05, 3.78, 9.64], "Al43": [5.94, 10.16, 3.1], "Al44": [8.3, 9.64, 1.15], "O45": [1.94, 4.58, 3.37], "O46": [7.37, 9.26, 7.85], "O47": [2.87, 2.28, 4.47], "O48": [5.61, 1.81, 5.51], "O49": [8.24, 3.07, 4.85], "O50": [7.26, 5.09, 9.97], "O51": [0.45, 1.38, 5.6], "O52": [5.01, 6.96, 5.99], "O53": [10.07, 8.86, 7.75], "O54": [2.48, 8.13, 3.67], "O55": [6.75, 4.95, 2.36], "O56": [8.8, 0.74, 9.12], "O57": [8.7, 5.3, 7.07], "O58": [3.09, 5.77, 5.11], "O59": [8.58, 5.74, 4.06], "O60": [0.42, 1.44, 0.49], "O61": [3.13, 1.2, 10.1], "O62": [4.38, 0.35, 3.52], "O63": [6.9, 3.4, 7.97], "O64": [2.2, 10.81, 2.81], "O65": [1.96, 10.34, 7.85], "O66": [0.55, 2.14, 3.14], "O67": [9.4, 3.76, 9.33], "O68": [7.03, 10.84, 1.94], "O69": [7.63, 7.79, 6.01], "O70": [8.44, 10.92, 6.26], "O71": [6.68, 4.94, 5.61], "O72": [0.93, 1.95, 8.52], "O73": [2.21, 3.86, 9.5], "O74": [0.57, 3.97, 1.0], "O75": [9.1, 6.2, 1.45], "O76": [1.55, 7.63, 6.25], "O77": [3.39, 8.48, 7.52], "O78": [3.28, 6.01, 8.01], "O79": [5.64, 2.51, 2.51], "O80": [9.16, 0.23, 1.28], "O81": [1.66, 3.81, 6.61], "O82": [7.11, 9.7, 10.31], "O83": [8.29, 7.22, 9.16], "O84": [4.59, 4.06, 4.02], "O85": [6.38, 7.2, 0.72], "O86": [4.09, 6.06, 2.31], "O87": [1.51, 6.75, 1.33], "O88": [4.86, 3.98, 0.5], "O89": [5.26, 9.76, 6.36], "O90": [4.51, 3.19, 8.81], "O91": [9.11, 2.58, 7.05], "O92": [0.46, 6.75, 3.66], "O93": [5.56, 7.6, 8.55], "O94": [9.7, 9.16, 10.57], "O95": [8.35, 2.8, 2.16], "O96": [4.81, 8.87, 2.59], "O97": [3.57, 1.15, 7.28], "O98": [8.56, 8.64, 2.68], "O99": [4.19, 3.9, 6.51], "O100": [6.98, 2.36, 10.28], "O101": [3.71, 7.99, 10.61], "O102": [1.62, 10.07, 10.91], "O103": [6.21, 0.95, 7.76], "O104": [2.65, 10.26, 5.2], "O105": [9.19, 0.72, 3.74], "O106": [2.79, 2.45, 1.48], "O107": [7.01, 10.05, 4.48], "O108": [9.82, 9.03, 5.05], "O109": [10.35, 6.18, 9.54], "O110": [1.44, 7.9, 9.27], "Co111": [6.58, 5.81, 7.67]}}, "gap_in_hse06_ev": 5.67, "gap_in_r2scan_ev": 4.57, "levels": [{"charges": "+3/+2", "above_valence_edge_in_hse06_ev": -0.29, "below_conduction_edge_in_hse06_ev": 5.96, "above_valence_edge_in_r2scan_ev": -0.6, "notes_on_hse06": ["Here it lies below the valence edge, so charge +3 is at best metastable."]}, {"charges": "+2/+1", "above_valence_edge_in_hse06_ev": 2.72, "below_conduction_edge_in_hse06_ev": 2.95, "above_valence_edge_in_r2scan_ev": 1.73}, {"charges": "+1/0", "above_valence_edge_in_hse06_ev": 4.86, "below_conduction_edge_in_hse06_ev": 0.81, "above_valence_edge_in_r2scan_ev": 3.89}], "vertical_levels": [{"from_charge": "+3", "to_charge": "+2", "above_valence_edge_in_hse06_ev": 1.07, "below_conduction_edge_in_hse06_ev": 4.61}, {"from_charge": "+2", "to_charge": "+1", "above_valence_edge_in_hse06_ev": 3.96, "below_conduction_edge_in_hse06_ev": 1.71}, {"from_charge": "+1", "to_charge": "+2", "above_valence_edge_in_hse06_ev": 1.18, "below_conduction_edge_in_hse06_ev": 4.49}, {"from_charge": "0", "to_charge": "+1", "above_valence_edge_in_hse06_ev": 3.29, "below_conduction_edge_in_hse06_ev": 2.38}], "u_by_charge_in_hse06_ev": {"+2": 3.01, "+1": 2.13}, "states_in_hse06": [{"charge": "+3", "unpaired_electrons": 4, "carriers": "on or beside the defect", "formation_energy_in_r2scan_ev": -0.57, "correction_included_in_hse06_ev": 2.43, "bonds_of_the_added_Co": "O at 1.89, O at 2.00, O at 2.07, O at 2.17, O at 2.19, O at 2.22 Å", "atoms_with_most_spin": [{"atom": "Co111", "spin": 3.11}, {"atom": "O78", "spin": 0.25, "from_the_added_atom_angstrom": 1.9, "bonds": "Al at 1.79, Al at 1.81, Co at 1.89 Å"}, {"atom": "O99", "spin": 0.16, "from_the_added_atom_angstrom": 2.1, "bonds": "Al at 1.91, Al at 1.92, Al at 2.03, Co at 2.07 Å"}, {"atom": "O63", "spin": 0.15, "from_the_added_atom_angstrom": 2.0, "bonds": "Al at 1.82, Al at 1.90, Co at 2.00 Å"}], "other_minima": [{"uncorrected_energy_over_this_in_hse06_ev": -0.43, "unpaired_electrons": 2, "carriers": "some trapped elsewhere in the film"}, {"uncorrected_energy_over_this_in_hse06_ev": 0.09, "unpaired_electrons": 4}], "unpaired_electrons_tried_in_either_method": [0, 2, 4], "starts": {"HSE06": 3, "r²SCAN": 21}, "largest_force_ev_per_angstrom": 0.022, "relaxed_positions_of_atoms_that_moved_over_0.15_angstrom": {"Al11": [3.2, 7.32, 5.81], "Al17": [3.71, 7.48, 8.84], "Al22": [9.75, 7.95, 9.26], "Al27": [8.46, 2.37, 8.93], "Al37": [2.48, 4.02, 4.97], "Al38": [4.86, 5.21, 5.16], "O54": [2.69, 8.05, 4.05], "O63": [6.62, 3.87, 7.9], "O71": [6.61, 5.1, 5.73], "O77": [3.44, 8.4, 7.27], "O78": [3.75, 5.78, 8.28], "O91": [8.98, 2.6, 7.14], "O92": [0.51, 6.91, 3.53], "O93": [5.58, 7.47, 8.42], "O99": [4.32, 4.04, 6.58], "O101": [3.85, 8.06, 10.58], "O103": [6.34, 1.12, 7.76], "O110": [1.85, 7.75, 9.14], "Co111": [5.47, 5.47, 7.54]}}, {"charge": "+2", "unpaired_electrons": 3, "carriers": "on or beside the defect", "lowest_of_the_charges_tried_at_fermi_levels": "below 2.72 eV", "formation_energy_in_r2scan_ev": -1.17, "correction_included_in_hse06_ev": 1.31, "bonds_of_the_added_Co": "O at 2.09, O at 2.12, O at 2.13, O at 2.17, O at 2.20 Å", "atoms_with_most_spin": [{"atom": "Co111", "spin": 2.72}], "unpaired_electrons_tried_in_either_method": [1, 3], "starts": {"HSE06": 2, "r²SCAN": 15}, "largest_force_ev_per_angstrom": 0.032, "relaxed_positions_of_atoms_that_moved_over_0.15_angstrom": {"Al17": [3.63, 7.55, 8.94], "Al37": [2.56, 4.02, 4.91], "Al38": [4.89, 5.19, 5.26], "O71": [6.61, 5.04, 5.84], "O99": [4.37, 4.02, 6.63], "O110": [1.73, 7.85, 9.19], "Co111": [5.46, 5.6, 7.62]}}, {"charge": "+1", "unpaired_electrons": 2, "carriers": "on or beside the defect", "lowest_of_the_charges_tried_at_fermi_levels": "above 2.72 eV and below 4.86 eV", "formation_energy_in_r2scan_ev": 0.56, "correction_included_in_hse06_ev": 0.44, "bonds_of_the_added_Co": "O at 2.07, O at 2.29, O at 2.32, Al at 2.59 Å", "atoms_with_most_spin": [{"atom": "Co111", "spin": 1.94}], "unpaired_electrons_tried_in_either_method": [0, 2, 4], "starts": {"HSE06": 3, "r²SCAN": 16}, "largest_force_ev_per_angstrom": 0.015, "relaxed_positions_of_atoms_that_moved_over_0.15_angstrom": {"Al17": [3.64, 7.54, 8.98], "O52": [5.13, 6.82, 6.18], "O78": [3.41, 5.98, 8.07], "O93": [5.47, 7.71, 8.63], "O110": [1.7, 7.87, 9.22], "Co111": [5.89, 5.76, 8.09]}}, {"charge": "0", "unpaired_electrons": 3, "carriers": "on or beside the defect", "lowest_of_the_charges_tried_at_fermi_levels": "above 4.86 eV", "formation_energy_in_r2scan_ev": 4.45, "bonds_of_the_added_Co": "O at 2.10, O at 2.18, O at 2.21, Al at 2.58 Å", "atoms_with_most_spin": [{"atom": "Co111", "spin": 2.33}, {"atom": "Al42", "spin": 0.16, "from_the_added_atom_angstrom": 2.6, "bonds": "O at 1.86, O at 1.87, O at 1.89, O at 1.89, O at 1.95, Co at 2.58 Å"}], "other_minima": [{"uncorrected_energy_over_this_in_hse06_ev": 0.11, "unpaired_electrons": 1}], "unpaired_electrons_tried_in_either_method": [1, 3], "starts": {"HSE06": 2, "r²SCAN": 14}, "largest_force_ev_per_angstrom": 0.035, "relaxed_positions_of_atoms_that_moved_over_0.15_angstrom": {"Al10": [6.75, 8.08, 9.71], "Al17": [3.59, 7.58, 8.98], "Al22": [9.75, 7.98, 9.27], "O50": [7.4, 5.0, 10.11], "O52": [5.09, 6.85, 6.18], "O93": [5.39, 7.92, 8.64], "O110": [1.7, 7.89, 9.23], "Co111": [5.43, 5.88, 8.14]}}]}